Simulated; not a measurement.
{"formula": "LiTaO3", "space_group": "P-1", "property": "electronic permittivity and Born charges", "method": {"name": "HSE06 perturbation theory, with the ions held, on the structure from r²SCAN", "program": "dft", "known_error": "In our tests of HSE06 on 19 crystals without moments, the electronic permittivity was typically 2% from the measured one, and at worst 35% too low."}, "notes": ["The indices and the reflectance, at normal incidence, hold well below the gap and above the vibrations, and the polarisability is by Clausius and Mossotti's relation. A single permittivity is a mean over directions, and the single index and the reflectance follow from the mean electronic permittivity. The principal indices are listed lowest first, and the birefringence is their spread.", "Tensors have x along a and y in the plane of a and b, and a Born tensor is that of the atom at its site's listed position, with a row for each direction of the field. An element's sites are numbered in the structure's order.", "The structure's stability wasn't tested in HSE06.", "The values leave out spin–orbit coupling.", "The remaining notes are on the crystal's structure and ground state.", "In a wide-gap oxide of Ti, V, Nb, Ta, Mo or W, the gap in r²SCAN is typically 0 to 15% below the measured edge of absorption, by our tests."], "structure": {"cell": {"a": 5.082, "b": 5.159, "c": 5.316, "alpha": 77.25, "beta": 64.97, "gamma": 79.41}, "sites": [["Li", "2i", 0.2043, 0.4563, 0.1637], ["Ta", "2i", 0.3287, 0.0209, 0.8138], ["O", "2i", 0.0268, 0.7714, 0.9433], ["O", "2i", 0.3308, 0.1974, 0.4553], ["O", "2i", 0.4552, 0.7588, 0.1064]], "relaxed_in": "r²SCAN", "starting_structure": "a calculated one from the Alexandria database"}, "values": {"electronic_permittivity": 3.43, "refractive_index": 1.85, "principal_refractive_indices": [1.667, 1.92, 1.96], "birefringence": 0.293, "reflectance_below_the_gap": 0.089, "electronic_polarisability_Å3_per_formula_unit": 6.55, "electronic_permittivity_tensor": [[3.68, 0.05, -0.01], [0.05, 2.81, 0.18], [-0.01, 0.18, 3.81]], "born_charges_e": [{"site": "Li", "mean": 1.22, "tensor": [[1.15, 0.06, 0.13], [-0.01, 1.57, -0.07], [0.09, -0.09, 0.95]]}, {"site": "Ta", "mean": 5.45, "tensor": [[6.25, 0.06, -0.05], [0.1, 3.37, 0.58], [-0.14, 0.62, 6.72]]}, {"site": "O1", "mean": -2.24, "tensor": [[-3.07, -0.15, 1.2], [-0.09, -1.83, -0.21], [1.05, -0.27, -1.81]]}, {"site": "O2", "mean": -2.22, "tensor": [[-1.32, 0.51, -0.16], [0.43, -1.36, -0.28], [-0.04, -0.31, -3.99]]}, {"site": "O3", "mean": -2.21, "tensor": [[-3.01, -0.48, -1.12], [-0.44, -1.75, -0.02], [-0.96, 0.06, -1.87]]}]}, "measured": ["Measured on LiTaO3 (R3c): electronic permittivity 4.73 (single crystal, at 500 nm, in the basal plane, square of index near 500 nm, not long-wavelength limit).", "Measured on LiTaO3 (R3c): electronic permittivity 4.75 (single crystal, at 500 nm, along c, square of index near 500 nm, not long-wavelength limit).", "Measured on LiTaO3 (R3c): refractive index 2.175 (single crystal, at 589 nm).", "Measured on LiTaO3 (R3c): refractive index 2.18 (at 633 nm, zero field).", "Measured on LiTaO3 (R3c): refractive index 2.18.", "Measured on LiTaO3 (R3c): size of the birefringence 0.006 (single crystal, at 589 nm).", "Measured on LiTaO3 (R3c): size of the birefringence 0.002 (stoichiometric, negative sign)."], "ground_state": {"method": "r²SCAN", "program": "dft", "energy_above_hull_meV_per_atom": 63, "magnetic_order": "none"}, "notes_on_the_results": {"notes": ["The remaining notes are on the crystal's structure and ground state.", "The crystal lies 63 meV per atom above another structure of this formula, a measured one (COD 2101846) in space group R3c."]}, "run_times": {"this_property": ["HSE06 single point (10 atoms, 3×3×3 k-mesh): 8 s on 16 vCPUs (AMD EPYC).", "HSE06 DFPT permittivity and Born charges with their ground state (10 atoms, 3×3×3 k-mesh, further k-points of its own for the field's response): 32 s on 16 vCPUs (AMD EPYC).", "Together these used 11 vCPU-minutes."]}}